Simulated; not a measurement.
{"formula": "WRhIr2", "space_group": "Ama2", "property": "Mössbauer parameters", "of": {"nucleus": "193Ir"}, "method": {"name": "r²SCAN", "program": "dft", "known_error": "These runs use's own PAW data, which differ from the ground state's."}, "notes": ["Spin–orbit coupling is left out, which can move the gradients at and beside W and Ir. In our tests it moved some heavy elements' by next to nothing, and Bi's in Bi₂Se₃ by over half.", "Where the asymmetry is near 1, the signs and Vzz's axis say little."], "structure": {"cell": {"a": 4.381, "b": 9.522, "c": 5.487}, "sites": [["W", "4b", 0.25, 0.1674, 0], ["Rh", "4b", 0.25, 0.4172, 0.2531], ["Ir", "4b", 0.25, 0.1667, 0.502], ["Ir", "4b", 0.25, 0.4178, 0.7525]], "relaxed_in": "r²SCAN", "starting_structure": "a calculated one from the Open Quantum Materials Database"}, "values": {"sites": {"Ir1": {"isomer_shift_mm_per_s": 0.61, "quadrupole_splitting_mm_per_s": -0.91, "Vzz_1e21_V_per_m2": -5.3, "asymmetry": 0.86, "Vzz_axis": "along a"}, "Ir2": {"isomer_shift_mm_per_s": 0.59, "quadrupole_splitting_mm_per_s": -1.01, "Vzz_1e21_V_per_m2": -6.35, "asymmetry": 0.46, "Vzz_axis": "along a"}}, "mean_isomer_shift_mm_per_s": 0.6}, "ground_state": {"method": "r²SCAN", "program": "dft", "energy_above_hull_meV_per_atom": 0, "magnetic_order": "none"}, "notes_on_the_results": {"notes": ["The parameters are for atoms at rest. Velocities are for the γ ray of 73 keV. The splitting has the sign of eQVzz, for the ground level's tabulated quadrupole moment Q of +751 mb (Stone, IAEA, INDC(NDS)-0833, 2021). A site's number counts its element's sites in the structure's order.", "By Löwdin's projections in the DFT code, Ir1's d orbitals hold 7.87 electrons, and dxy + dx²−y² − (dxz + dyz)/2 − dz² is +0.03, with z along the axis of Vzz; Ir2's d orbitals hold 7.86 electrons, and dxy + dx²−y² − (dxz + dyz)/2 − dz² is +0.04, with z along the axis of Vzz. These counts move charge from anions to cations, so they compare only between sites with like neighbours, and to about 0.03 electron. A positive imbalance makes Vzz more positive, but uneven p orbitals, which aren't counted, often outweigh it.", "The isomer shift is against Ir metal, from the density at the nucleus by a straight line that is fitted to the measured shifts of 7 sites. So few sites make the known error itself unsure, and five of them are complex ions, which we calculated in salts of our own choice."]}, "run_times": {"this_property": ["r²SCAN single point with electric field gradients (8 atoms, 3,510 k-points): 2.8 min on 4 vCPUs (Intel Xeon).", "r²SCAN single point with electric field gradients on a coarser k-mesh as a check (8 atoms, 1,728 k-points): 2.8 min on 4 vCPUs (Intel Xeon).", "r²SCAN single point (8 atoms, 768 k-points): 60 s on 4 vCPUs (AMD EPYC).", "Together these used 26 vCPU-minutes."]}}